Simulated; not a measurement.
{"material": "amorphous SiO₂/largely crystalline HfO₂ with an oxide layer of 75% Lu and 25% Gd", "family": "dipole layers between amorphous silica and largely crystalline hafnia", "design": {"dopant": "Lu", "codopant": "Gd", "share": 25}, "added_cations_1e14_per_cm2": {"Gd": 1.81, "Lu": 5.44}, "method": "Learned potentials made this structure. NEP89 quenched the two films, and PET-MAD relaxed them, and then, with every mass set to 25 u, melted the middle of the stack at 5000 K, held it at 3200 K for 4.5 ps, cooled it to 1400 K in 9 ps and then to 100 K, and relaxed it. r²SCAN in VASP at 420 eV (PAW, Γ point, dipole correction) then relaxed it for up to 12 steps, towards 0.12 eV/Å. Atoms tagged 0 stayed where the potentials put them, and those tagged 2 moved as one body. A threshold shift is the vacuum step of a blank, which is the same stack with a layer of HfO₂, less this stack's. The learned potential is poor for open 4f shells, so it melted Y in place of Gd, and only the DFT relaxation tells the two apart. There Gd is trivalent, with its 4f electrons held in the core, so their levels are left out of the gap. Our DFT code has no PAW file of Eu, Gd or Yb with 4f in the core, so VASP calculated these cells. The undoped ones are our DFT code's.", "check_against_measurements": "This method missed its check: for six elements, differences between mean shifts were 0.32 V off, where 0.25 was allowed and predicting no change gives 0.44. That supports a large change's direction, and not its size. The other quantities are unchecked. Measured with Gd alone, in other stacks: about −0.35 V from a cap of unknown dose, though +0.11 V without the gate's silicon overlayer (Caraveo-Frescas et al., Applied Physics Letters, 2012). No measured shift was compared for Lu.", "limits": "There is no silicon channel, gate metal or fixed charge, and the layer was put at the interface by hand. The potentials have no explicit long-range electrostatics. PET-MAD's energies favour large dipoles more than r²SCAN's do, so it probably exaggerates differences between layers. The slab's free faces can set its gap. The melt's height is fixed by an assumed volume for each oxide, which the added thickness mostly repeats.", "note": "This is one small glass. Its step scatters from glass to glass by 0.6 to 1.2 V, depending on the layer, so only the mean of many is a prediction. A state's shares are of its weight inside VASP's PAW spheres, and another division would give other shares.", "zero_of_the_shifts": "The blank only adds HfO₂ to HfO₂, which should shift nothing, yet its vacuum step lies 0.26 ± 0.05 V from that of the stack with no layer, for an unknown cause. So the zero of these shifts is unsure by about that much, and those from the blank were mostly more negative than the measured ones.", "threshold_shift_of_all_cells_V": {"mean": -0.373, "standard_error": 0.072, "cells": 128, "mean_from_the_stack_with_no_layer": -0.108}, "r2SCAN": {"vacuum_step_hafnia_less_silica_eV": -1.058, "slab_gap_eV": 3.482, "highest_filled_state_shares": {"O": 0.85, "Si": 0.0, "Hf": 0.01, "Gd": 0.0, "Lu": 0.14}, "lowest_empty_state_shares": {"O": 0.14, "Si": 0.0, "Hf": 0.86, "Gd": 0.0, "Lu": 0.0}, "threshold_shift_V": -0.733, "largest_force_left_eV_per_angstrom": 0.3, "dopants": {"Gd": {"effective_coordination_number": 5.61, "oxygen_bond_angstrom": 2.316, "share_of_its_oxygens_on_Si": 0.62, "share_of_its_oxygens_on_Hf": 0.38}, "Lu": {"effective_coordination_number": 4.98, "oxygen_bond_angstrom": 2.18, "share_of_its_oxygens_on_Si": 0.26, "share_of_its_oxygens_on_Hf": 0.65}}, "Si_O_Si_bridges": 43, "oxygens_on_one_Si": 10, "O_O_bonds": 0}, "structure_from_the_learned_potentials": {"cell_angstrom": [10.5, 10.5, 29.0], "elements": "O O Si O Si O Si O O O O Si O Si O O Si O O O O O O Si O O O O Si O O O Si Si Si O O Si O O Si O Si O O Si Si O O Si O Si Si O Si Si O O O O O O O O O O O Si O O Si Si Hf O O Hf O Hf Hf O O O O O O Hf O Hf O O O O O Hf Hf O Hf Hf O O Hf Hf O O Hf Hf Hf O O Hf O Hf O O O O O O Hf Hf O O O Hf O Hf O O O O O O O O O O O O Hf O O O Hf Hf O O O O Gd O Gd O O Lu O O Lu Lu Lu O Lu Lu O O", "tags": "11100011000100101010111111001111011110100100110001010000101110011011010122222211221222221121222212211121121121211122221212121121112111112112112111111111111111111111", "positions_angstrom": [[7.337, 3.09, 10.819], [3.221, 5.535, 10.214], [0.548, 6.128, 10.859], [10.055, 2.446, 9.137], [4.059, 4.326, 6.187], [10.076, 6.903, 7.978], [3.19, 6.117, 11.748], [8.97, 4.09, 12.878], [9.13, 8.247, 6.1], [6.52, 6.773, 7.942], [8.006, 0.011, 6.032], [4.371, 8.739, 10.781], [5.602, 4.932, 6.121], [1.937, 6.441, 5.879], [1.12, 7.339, 9.937], [5.473, 0.71, 6.769], [5.98, 2.248, 16.511], [7.048, 4.171, 8.174], [7.481, 6.855, 12.661], [9.766, 10.467, 7.885], [8.86, 0.476, 10.369], [5.556, 7.968, 10.045], [3.61, 9.574, 9.61], [3.048, 0.605, 9.54], [5.037, 3.846, 9.754], [9.645, 6.528, 11.56], [3.003, 5.303, 5.341], [2.064, 6.485, 7.504], [8.814, 0.344, 11.977], [6.303, 3.681, 17.24], [2.259, 3.249, 9.474], [4.189, 5.437, 12.784], [3.913, 1.186, 6.613], [8.033, 6.706, 11.177], [6.65, 4.134, 9.78], [4.854, 9.789, 11.956], [1.566, 5.953, 12.131], [9.46, 9.825, 6.395], [7.166, 5.538, 10.434], [7.665, 1.368, 8.226], [1.809, 9.397, 6.136], [8.068, 7.841, 9.996], [6.841, 5.403, 7.118], [6.835, 9.361, 8.145], [6.436, 3.866, 13.28], [0.714, 3.205, 10.015], [6.793, 7.977, 9.0], [0.389, 10.054, 5.611], [3.007, 0.001, 5.904], [4.063, 0.725, 12.162], [3.948, 2.685, 5.894], [3.536, 4.261, 9.266], [1.074, 7.456, 8.339], [0.328, 6.162, 5.574], [9.141, 1.09, 8.901], [9.542, 6.713, 6.452], [2.487, 0.493, 12.596], [3.537, 4.511, 7.667], [3.959, 1.391, 10.67], [8.046, 1.618, 12.77], [0.265, 4.759, 10.065], [3.166, 1.264, 8.059], [1.465, 8.93, 7.699], [0.816, 2.546, 11.504], [3.468, 7.698, 11.593], [2.218, 7.992, 5.374], [10.399, 0.291, 12.422], [7.69, 3.228, 12.452], [8.254, 5.712, 6.338], [1.531, 0.524, 10.157], [6.946, 0.243, 7.275], [1.184, 0.97, 11.719], [9.71, 8.891, 23.222], [2.706, 2.393, 21.653], [7.955, 4.797, 23.649], [7.958, 0.983, 22.134], [9.704, 2.396, 21.65], [4.457, 0.983, 22.137], [4.391, 4.848, 17.399], [4.474, 2.549, 16.012], [2.706, 7.641, 21.637], [0.958, 10.035, 23.654], [7.828, 1.246, 20.079], [7.961, 10.04, 23.654], [9.708, 5.114, 21.834], [6.208, 8.892, 23.226], [6.206, 10.368, 21.844], [0.959, 6.229, 22.117], [8.237, 7.804, 17.922], [2.839, 9.376, 19.039], [4.454, 10.039, 23.659], [1.044, 6.374, 20.016], [9.713, 7.642, 21.634], [2.708, 3.647, 23.235], [6.207, 3.65, 23.23], [7.955, 2.354, 23.606], [2.593, 2.704, 19.39], [9.706, 3.648, 23.232], [9.709, 10.368, 21.838], [2.578, 3.997, 17.638], [4.422, 0.003, 18.299], [7.944, 4.976, 17.482], [4.459, 2.352, 23.61], [6.019, 1.321, 17.885], [6.253, 7.353, 19.406], [0.958, 0.982, 22.132], [9.542, 2.285, 19.535], [4.494, 3.672, 19.263], [0.957, 7.593, 23.592], [9.75, 7.098, 19.283], [0.958, 4.791, 23.65], [0.619, 4.08, 16.976], [9.715, 0.828, 18.115], [6.086, 6.011, 17.965], [6.208, 5.115, 21.829], [7.96, 7.599, 23.588], [6.203, 2.394, 21.65], [2.709, 5.112, 21.836], [2.657, 7.436, 19.428], [7.958, 6.232, 22.115], [9.067, 3.419, 16.852], [4.459, 4.796, 23.65], [1.111, 10.082, 16.334], [2.707, 8.89, 23.224], [0.976, 1.134, 20.022], [8.124, 8.084, 15.925], [0.953, 2.348, 23.607], [4.444, 6.63, 20.015], [0.607, 8.334, 18.37], [2.493, 2.687, 14.14], [6.21, 7.645, 21.636], [7.897, 5.852, 15.562], [0.668, 3.455, 19.077], [6.265, 8.104, 15.005], [5.5, 8.825, 18.354], [9.84, 5.625, 17.985], [4.461, 7.598, 23.588], [0.708, 2.289, 16.119], [6.252, 2.568, 19.562], [2.707, 10.366, 21.841], [7.966, 6.429, 20.034], [4.501, 1.193, 20.008], [4.458, 6.231, 22.115], [1.041, 10.356, 18.274], [8.256, 10.002, 15.551], [4.236, 10.21, 16.318], [7.96, 9.652, 12.569], [2.666, 1.258, 17.974], [9.75, 5.752, 13.954], [7.968, 3.683, 19.28], [6.629, 10.435, 14.041], [3.233, 6.73, 17.613], [7.054, 1.753, 15.457], [1.164, 7.719, 16.044], [4.696, 5.34, 15.509], [2.819, 7.997, 14.979], [9.267, 1.35, 16.099], [2.553, 1.255, 15.598], [6.156, 5.958, 13.984], [4.933, 1.434, 13.29], [4.26, 3.533, 13.998], [4.418, 8.044, 16.145], [0.738, 5.484, 15.577], [9.819, 7.733, 14.986]]}, "structure_after_r2SCAN": {"cell_angstrom": [10.5, 10.5, 29.0], "elements": "O O Si O Si O Si O O O O Si O Si O O Si O O O O O O Si O O O O Si O O O Si Si Si O O Si O O Si O Si O O Si Si O O Si O Si Si O Si Si O O O O O O O O O O O Si O O Si Si Hf O O Hf O Hf Hf O O O O O O Hf O Hf O O O O O Hf Hf O Hf Hf O O Hf Hf O O Hf Hf Hf O O Hf O Hf O O O O O O Hf Hf O O O Hf O Hf O O O O O O O O O O O O Hf O O O Hf Hf O O O O Gd O Gd O O Lu O O Lu Lu Lu O Lu Lu O O", "tags": "11100011000100101010111111001111011110100100110001010000101110011011010122222211221222221121222212211121121121211122221212121121112111112112112111111111111111111111", "positions_angstrom": [[7.308, 3.028, 10.769], [3.197, 5.573, 10.143], [0.546, 6.123, 10.826], [10.055, 2.446, 9.137], [4.059, 4.326, 6.187], [10.076, 6.903, 7.978], [3.164, 6.147, 11.681], [8.909, 3.965, 12.849], [9.13, 8.247, 6.1], [6.52, 6.773, 7.942], [8.006, 0.011, 6.032], [4.345, 8.745, 10.733], [5.602, 4.932, 6.121], [1.937, 6.441, 5.879], [1.104, 7.36, 9.933], [5.473, 0.71, 6.769], [5.772, 2.219, 16.239], [7.048, 4.171, 8.174], [7.515, 6.746, 12.661], [9.766, 10.467, 7.885], [8.85, 0.465, 10.346], [5.556, 7.976, 10.045], [3.601, 9.57, 9.55], [2.98, 0.578, 9.51], [5.017, 3.842, 9.754], [9.628, 6.485, 11.504], [3.003, 5.303, 5.341], [2.064, 6.485, 7.504], [8.734, 0.275, 11.938], [6.087, 3.609, 17.049], [2.253, 3.247, 9.483], [4.196, 5.425, 12.644], [3.913, 1.186, 6.613], [8.02, 6.672, 11.15], [6.632, 4.105, 9.766], [4.793, 9.807, 11.916], [1.563, 5.948, 12.087], [9.46, 9.825, 6.395], [7.15, 5.505, 10.422], [7.665, 1.368, 8.226], [1.809, 9.397, 6.136], [8.068, 7.812, 9.982], [6.841, 5.403, 7.118], [6.835, 9.361, 8.145], [6.349, 3.826, 13.179], [0.706, 3.199, 10.01], [6.793, 7.977, 9.0], [0.389, 10.054, 5.611], [3.007, 0.001, 5.904], [3.953, 0.721, 12.125], [3.948, 2.685, 5.894], [3.521, 4.261, 9.258], [1.074, 7.456, 8.339], [0.328, 6.162, 5.574], [9.141, 1.09, 8.901], [9.542, 6.713, 6.452], [2.398, 0.408, 12.572], [3.537, 4.511, 7.667], [3.853, 1.387, 10.646], [7.957, 1.536, 12.737], [0.266, 4.755, 10.038], [3.166, 1.264, 8.059], [1.465, 8.93, 7.699], [0.762, 2.495, 11.473], [3.426, 7.724, 11.535], [2.218, 7.992, 5.374], [10.314, 0.244, 12.42], [7.615, 3.146, 12.405], [8.254, 5.712, 6.338], [1.468, 0.463, 10.133], [6.946, 0.243, 7.275], [1.096, 0.918, 11.695], [9.445, 8.803, 22.792], [2.441, 2.306, 21.223], [7.69, 4.71, 23.218], [7.693, 0.895, 21.703], [9.439, 2.308, 21.22], [4.192, 0.895, 21.706], [4.138, 4.848, 17.177], [4.263, 2.513, 15.755], [2.441, 7.553, 21.206], [0.693, 9.947, 23.224], [7.59, 1.163, 19.652], [7.696, 9.952, 23.224], [9.443, 5.026, 21.404], [5.943, 8.804, 22.796], [5.941, 10.28, 21.414], [0.694, 6.141, 21.686], [7.942, 7.933, 17.77], [2.59, 9.331, 18.634], [4.189, 9.951, 23.229], [0.799, 6.347, 19.617], [9.448, 7.554, 21.204], [2.443, 3.559, 22.804], [5.942, 3.562, 22.799], [7.69, 2.266, 23.175], [2.357, 2.61, 19.04], [9.441, 3.56, 22.802], [9.444, 10.28, 21.408], [2.336, 3.955, 17.344], [4.148, -0.042, 17.873], [7.688, 4.914, 17.424], [4.194, 2.264, 23.18], [5.783, 1.212, 17.542], [6.028, 7.369, 19.037], [0.693, 0.894, 21.702], [9.252, 2.255, 19.062], [4.238, 3.608, 18.949], [0.692, 7.505, 23.162], [9.504, 7.116, 18.972], [0.693, 4.704, 23.22], [0.39, 4.056, 16.765], [9.509, 0.75, 17.717], [5.867, 5.989, 17.654], [5.943, 5.027, 21.398], [7.695, 7.511, 23.157], [5.938, 2.306, 21.219], [2.444, 5.024, 21.406], [2.415, 7.412, 19.049], [7.693, 6.144, 21.684], [8.872, 3.229, 16.964], [4.194, 4.708, 23.22], [0.956, 10.062, 15.96], [2.442, 8.802, 22.794], [0.737, 1.046, 19.617], [7.907, 8.06, 15.774], [0.688, 2.261, 23.176], [4.193, 6.566, 19.602], [0.353, 8.304, 17.998], [2.377, 2.692, 13.793], [5.945, 7.557, 21.205], [7.726, 5.779, 15.456], [0.454, 3.4, 18.812], [6.092, 8.025, 14.798], [5.175, 8.757, 17.951], [9.567, 5.621, 17.704], [4.196, 7.51, 23.157], [0.466, 2.354, 15.735], [5.983, 2.482, 19.191], [2.442, 10.278, 21.41], [7.708, 6.297, 19.598], [4.216, 1.114, 19.606], [4.193, 6.143, 21.685], [0.809, 10.314, 17.892], [8.028, 9.968, 15.407], [4.026, 10.163, 15.895], [7.825, 9.572, 12.408], [2.422, 1.217, 17.573], [9.597, 5.757, 13.824], [7.648, 3.658, 19.133], [6.422, 10.329, 13.888], [2.978, 6.696, 17.25], [6.895, 1.774, 15.216], [1.01, 7.745, 15.755], [4.555, 5.264, 15.305], [2.65, 7.843, 14.634], [9.059, 1.349, 15.765], [2.315, 1.258, 15.247], [6.074, 5.896, 13.894], [4.832, 1.459, 13.212], [4.146, 3.533, 13.815], [4.207, 7.989, 15.833], [0.565, 5.514, 15.448], [9.603, 7.746, 14.877]]}, "run_times": ["melt and quench of 2 cells with the learned potential PET-MAD, 64 runs (164 atoms): 4,223 to 5,994 s each on 4 vCPUs (AMD EPYC).", "r²SCAN relaxation in VASP, 128 runs (164 atoms): 2,207 to 19,687 s each on 16 vCPUs (AMD EPYC, Intel Xeon).", "HSE06 single point in VASP, 4 runs (164 atoms): 1,446 to 2,193 s each on 16 vCPUs (AMD EPYC)."]}